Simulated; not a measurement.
{"material": "ZnS with Mg on 25% of the cation sites, stress-free", "wanted": "its permittivity, stiffness and piezoelectric constants", "series": ["Wurtzites with 12 Mg on cation sites, in a cell of 48 formula units, stress-free: the host changes", "ZnS with n Mg on cation sites, in a cell of 48 formula units, stress-free: the number n changes", "ZnS with 12 X on cation sites, in a cell of 48 formula units, stress-free: the element X changes"], "method": "Plane-wave PAW DFT in our DFT code, at 0 K, in a neutral periodic cell of 48 formula units, Zn36Mg12S48, with a smooth cutoff centred at 570 eV (510 in HSE06). Structures were searched with the learned potential PET-MAD, and relaxed on the forces of r²SCAN+rVV10. The cations are in one fixed quasi-random arrangement. The cell's a and c are relaxed, and it keeps its hexagonal shape. Values in r²SCAN, PBEsol, LDA and HSE06 are each relaxed again in that functional, on its own lattice. Gaps are between the last filled and the first empty level on four k-points that include Γ, after a search for lower electronic states. Optical permittivities and Born charges are by perturbation theory, on k-points that our DFT code refines. The ions' harmonic response, the stiffness and the Berry phases are by finite differences on a shifted 2×2×2 k-mesh, and in HSE06 on those four points.", "definitions": "Permittivities are relative and at fixed strain, stiffnesses are at fixed field, and piezoelectric constants are the proper ones. All are those of one domain, with no part from moving walls, hopping defects or a change of phase. Axis 3 is c, from a cation to the anion that it bonds along c, and the tensors are averaged about it. d33f = e33/C33 and e31f = e31 − e33·C13/C33 are a clamped film's, kt² = e33²/(e33² + ε₀·ε33·C33), and the sound speed is the longitudinal one at open circuit. The effective polar frequency is that at which one vibration with all the Born charges' strength would give the ions' part of the permittivity. The shifts are means along axis 3, for a field or a strain along it, and linearity is tested only there. Coordinations are Hoppe's effective ones.", "known_errors": ["Mean errors of r²SCAN+rVV10 against measurements at room temperature, with marks that were set beforehand: undoped wurtzites' stiffness, 5% on 15 values (mark 10%); undoped wurtzites' piezoelectric constants, 17% on 6 values (mark 20%); undoped wurtzites' static permittivity, 8% on 5 values (mark 15%); d33 in wurtzite alloys other than AlScN, 57% on 4 values (mark 30%), which misses; their gain in d33, 37% on 6 changes with doping (mark 50%); wurtzites' optical permittivity, 12% on 11 values (mark 10%) and 37% on 5 changes with doping (mark 50%), which misses.", "Most alloys' measured values are films' or resonators', and laboratories differ by up to about half, so that error may not all be the method's. Strained films, GaN's piezoelectric constants and hosts other than AlN, GaN and ZnO weren't checked against measurements.", "Against denser k-meshes, in three alloys, the semilocal permittivities, stiffnesses and e33 moved by 0.2% at most, and the shears' e by under 2%.", "In 8 polar cells VASP, along our DFT code's patterns of shifts, differed on average by 12.6% in the ions' part of ε33, 1.2% in e33 and 0.3% in C33.", "In 12 nitride alloys, the standard deviation between two or three quasi-random arrangements was 0 to 8% in e33, 1 to 12% in d33f and 0 to 5% in ε33."], "phases": {"wurtzite": {"static_permittivity_33": {"r²SCAN+rVV10": 8.15, "r²SCAN": 8.25, "PBEsol": 8.72, "LDA": 8.53, "HSE06": 8.16}, "static_permittivity_11": {"r²SCAN+rVV10": 7.68, "r²SCAN": 7.76, "PBEsol": 8.18, "LDA": 8.03, "HSE06": 7.65}, "optical_permittivity_33": {"r²SCAN+rVV10": 5.04, "r²SCAN": 4.99, "PBEsol": 5.58, "LDA": 5.67, "HSE06": 4.79}, "optical_permittivity_11": {"r²SCAN+rVV10": 4.94, "r²SCAN": 4.9, "PBEsol": 5.47, "LDA": 5.55, "HSE06": 4.7}, "e33_C_per_m2": {"r²SCAN+rVV10": 0.34, "r²SCAN": 0.29, "PBEsol": 0.32, "LDA": 0.34, "HSE06": 0.28}, "e31_C_per_m2": {"r²SCAN+rVV10": -0.2, "r²SCAN": -0.18, "PBEsol": -0.19, "LDA": -0.21, "HSE06": -0.17}, "e15_C_per_m2": {"r²SCAN+rVV10": -0.16, "r²SCAN": -0.14, "PBEsol": -0.14, "LDA": -0.15, "HSE06": -0.13}, "d33_pm_per_V": {"r²SCAN+rVV10": 4.1, "r²SCAN": 3.6, "PBEsol": 4.2, "LDA": 4.2, "HSE06": 3.6}, "d31_pm_per_V": {"r²SCAN+rVV10": -2.3, "r²SCAN": -2.0, "PBEsol": -2.3, "LDA": -2.3, "HSE06": -2.0}, "d15_pm_per_V": {"r²SCAN+rVV10": -6.3, "r²SCAN": -5.3, "PBEsol": -5.7, "LDA": -5.9, "HSE06": -5.0}, "d33f_pm_per_V": {"r²SCAN+rVV10": 2.51, "r²SCAN": 2.22, "PBEsol": 2.49, "LDA": 2.47, "HSE06": 2.26}, "e31f_C_per_m2": {"r²SCAN+rVV10": -0.32, "r²SCAN": -0.28, "PBEsol": -0.31, "LDA": -0.33, "HSE06": -0.27}, "thickness_coupling_kt2_percent": {"r²SCAN+rVV10": 1.2, "r²SCAN": 0.9, "PBEsol": 1.0, "LDA": 1.1, "HSE06": 0.9}, "C33_GPa": {"r²SCAN+rVV10": 134, "r²SCAN": 131, "PBEsol": 127, "LDA": 138, "HSE06": 126}, "C11_GPa": {"r²SCAN+rVV10": 117, "r²SCAN": 115, "PBEsol": 112, "LDA": 121, "HSE06": 112}, "C12_GPa": {"r²SCAN+rVV10": 59, "r²SCAN": 56, "PBEsol": 57, "LDA": 62, "HSE06": 54}, "C13_GPa": {"r²SCAN+rVV10": 48, "r²SCAN": 45, "PBEsol": 47, "LDA": 51, "HSE06": 44}, "C44_GPa": {"r²SCAN+rVV10": 25, "r²SCAN": 26, "PBEsol": 24, "LDA": 26, "HSE06": 26}, "sound_speed_along_c_km_per_s": {"r²SCAN+rVV10": 6.14, "r²SCAN": 6.11, "PBEsol": 5.96, "LDA": 6.11, "HSE06": 6.01}, "gap_eV": {"r²SCAN+rVV10": 3.05, "r²SCAN": 3.05, "PBEsol": 2.4, "LDA": 2.43, "HSE06": 3.61}, "lattice_constants_A": {"r²SCAN+rVV10": [3.846, 6.284], "r²SCAN": [3.861, 6.306], "PBEsol": [3.84, 6.271], "LDA": [3.797, 6.207], "HSE06": [3.882, 6.327]}, "what_explains_them_in_r²SCAN+rVV10": {"c_over_a": 1.634, "mean_u": 0.3754, "least_and_most_buckling_of_a_column_A": [0.7, 0.82], "volume_per_cation_site_A3": 40.26, "density_g_per_cm3": 3.596, "by_element": {"Zn": {"coordination": 4.0, "bond_A": 2.334, "bader_charge_e": 0.97, "born_charge_11_33_e": [1.92, 2.01], "shift_against_S_pm_per_MV_per_cm": 0.34, "shift_against_S_pm_per_percent_of_strain": 1.0}, "Mg": {"coordination": 4.0, "bond_A": 2.424, "bader_charge_e": 1.67, "born_charge_11_33_e": [1.93, 2.02], "shift_against_S_pm_per_MV_per_cm": 0.34, "shift_against_S_pm_per_percent_of_strain": 1.81}, "S": {"coordination": 4.0, "bond_A": 2.353, "bader_charge_e": -1.15, "born_charge_11_33_e": [-1.92, -2.01]}}, "effective_polar_frequency_11_33_per_cm": [296, 291], "ions'_part_of_the_permittivity_33": {"linear": 3.11, "between fields of ±1 MV/cm": 3.11}, "with_the_ions_clamped": {"e33_C_per_m2": -0.63, "C33_GPa": 170}, "ions'_part_of_e33_C_per_m2": {"linear": 0.97, "between strains of ±0.5%": 0.97}}}}, "changes": {"from": "ZnS, stress-free", "the wurtzite phase's static permittivity along c": {"r²SCAN+rVV10": -0.48, "r²SCAN": -0.51, "PBEsol": -0.48, "LDA": -0.46, "HSE06": -0.45, "methods_agree_on_the_sign": "yes"}, "the wurtzite phase's e33, in C/m²": {"r²SCAN+rVV10": 0.13, "r²SCAN": 0.13, "PBEsol": 0.15, "LDA": 0.15, "HSE06": 0.12, "methods_agree_on_the_sign": "yes"}, "the wurtzite phase's d33 with its plane clamped, in pm/V": {"r²SCAN+rVV10": 1.16, "r²SCAN": 1.16, "PBEsol": 1.36, "LDA": 1.3, "HSE06": 1.18, "methods_agree_on_the_sign": "yes"}, "the wurtzite phase's thickness coupling kt², in %": {"r²SCAN+rVV10": 0.8, "r²SCAN": 0.7, "PBEsol": 0.8, "LDA": 0.8, "HSE06": 0.7, "methods_agree_on_the_sign": "yes"}, "the wurtzite phase's C33, in GPa": {"r²SCAN+rVV10": -21, "r²SCAN": -21, "PBEsol": -23, "LDA": -26, "HSE06": -17, "methods_agree_on_the_sign": "yes"}}, "r²SCAN+rVV10_structure_of_the_wurtzite_phase": {"cell_A": [[11.539, 0.0, 0.0], [0.0, 13.324, 0.0], [0.0, 0.0, 12.568]], "fractional_positions": {"Zn": "0.9987 0.0023 0.9997; 0.1628 0.2515 0.0016; 0.9995 0.1653 0.2500; 0.1641 0.4145 0.2482; 0.9966 0.0010 0.5002; 0.1609 0.2516 0.4990; 0.9974 0.1675 0.7504; 0.1616 0.4156 0.7523; 0.9989 0.4982 0.9988; 0.0001 0.6681 0.2519; 0.1629 0.9188 0.2522; 0.9976 0.4994 0.5018; 0.1615 0.7510 0.5005; 0.9959 0.6657 0.7479; 0.1613 0.9175 0.7483; 0.3310 0.1689 0.2535; 0.5013 0.4130 0.2512; 0.5042 0.2499 0.4974; 0.3322 0.4982 0.0030; 0.5024 0.7484 0.9983; 0.5015 0.9192 0.2524; 0.5046 0.7510 0.5024; 0.5033 0.9154 0.7486; 0.8346 0.2495 0.9985; 0.6689 0.1641 0.2538; 0.6706 0.9991 0.5007; 0.8343 0.2494 0.5017; 0.6712 0.1649 0.7469; 0.8353 0.4166 0.7509; 0.6685 0.5019 0.9987; 0.8358 0.7492 0.9989; 0.8359 0.9179 0.2512; 0.6711 0.5006 0.5025; 0.8341 0.7500 0.5007; 0.6718 0.6689 0.7510; 0.8361 0.9168 0.7485", "Mg": "0.1616 0.7493 0.9988; 0.3313 0.0004 0.0020; 0.5022 0.2528 0.0028; 0.3330 0.9996 0.4966; 0.3308 0.1655 0.7469; 0.5029 0.4164 0.7479; 0.3327 0.6674 0.2499; 0.3315 0.4988 0.4967; 0.3320 0.6675 0.7490; 0.6704 0.9978 0.9987; 0.8348 0.4148 0.2483; 0.6680 0.6690 0.2483", "S": "0.9997 0.0013 0.1862; 0.1644 0.2489 0.1879; 0.9980 0.1657 0.4363; 0.1581 0.4149 0.4337; 0.9984 0.0030 0.6860; 0.1585 0.2525 0.6848; 0.9996 0.1676 0.9367; 0.1655 0.4166 0.9387; 0.0048 0.5040 0.1845; 0.1611 0.7544 0.1912; 0.9982 0.6648 0.4382; 0.1582 0.9154 0.4372; 0.9992 0.5001 0.6877; 0.1581 0.7526 0.6866; 0.9935 0.6607 0.9330; 0.1599 0.9196 0.9335; 0.3322 0.0014 0.1968; 0.5014 0.2464 0.1959; 0.3317 0.1744 0.4393; 0.5081 0.4157 0.4374; 0.3329 0.9921 0.6897; 0.5066 0.2454 0.6830; 0.3283 0.1717 0.9396; 0.5008 0.4234 0.9403; 0.3334 0.4929 0.1896; 0.4999 0.7572 0.1835; 0.3335 0.6741 0.4434; 0.5078 0.9148 0.4375; 0.3263 0.4954 0.6887; 0.5074 0.7507 0.6875; 0.3365 0.6636 0.9428; 0.4998 0.9120 0.9339; 0.6684 0.9995 0.1923; 0.8333 0.2433 0.1846; 0.6698 0.1649 0.4393; 0.8337 0.4152 0.4419; 0.6693 0.9988 0.6873; 0.8340 0.2512 0.6875; 0.6717 0.1684 0.9324; 0.8331 0.4156 0.9379; 0.6621 0.4978 0.1840; 0.8400 0.7539 0.1849; 0.6686 0.6660 0.4418; 0.8343 0.9154 0.4374; 0.6745 0.5043 0.6878; 0.8344 0.7520 0.6863; 0.6695 0.6676 0.9376; 0.8408 0.9129 0.9340"}}, "run_times": ["one phase's search with PET-MAD, and its r²SCAN+rVV10 relaxations in our DFT code, 2 runs (96 atoms): 155 to 157 s each on 8 vCPUs (Intel Xeon).", "r²SCAN+rVV10 relaxations and responses to fields and strains, for 1 phase, in our DFT code (96 atoms): 5,317 s on 16 vCPUs (AMD EPYC).", "the phases relaxed again in r²SCAN, in our DFT code, with steps from PET-MAD (96 atoms): 40 s on 8 vCPUs (AMD EPYC).", "r²SCAN relaxations and responses to fields and strains, for 1 phase, in our DFT code (96 atoms): 2,383 s on 16 vCPUs (AMD EPYC).", "the phases relaxed again in PBEsol, in our DFT code, with steps from PET-MAD (96 atoms): 48 s on 8 vCPUs (Intel Xeon).", "PBEsol relaxations and responses to fields and strains, for 1 phase, in our DFT code (96 atoms): 3,247 s on 16 vCPUs (AMD EPYC).", "the phases relaxed again in LDA, in our DFT code, with steps from PET-MAD (96 atoms): 65 s on 8 vCPUs (AMD EPYC).", "LDA relaxations and responses to fields and strains, for 1 phase, in our DFT code (96 atoms): 3,061 s on 16 vCPUs (AMD EPYC).", "HSE06 relaxations and responses to fields and strains, for 1 phase, in our DFT code (96 atoms): 341 s on one H100."]}